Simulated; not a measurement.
{"material": "amorphous SiO₂/largely crystalline HfO₂ with an oxide layer of 75% W and 25% Y", "family": "dipole layers between amorphous silica and largely crystalline hafnia", "design": {"dopant": "Y", "codopant": "W", "share": 75}, "added_cations_1e14_per_cm2": {"W": 5.44, "Y": 1.81}, "method": "Learned potentials made this structure. NEP89 quenched the two films, and PET-MAD relaxed them, and then, with every mass set to 25 u, melted the middle of the stack at 5000 K, held it at 3200 K for 4.5 ps, cooled it to 1400 K in 9 ps and then to 100 K, and relaxed it. r²SCAN at 500 eV (PAW, Γ point, dipole correction) then relaxed it for up to 12 steps, towards 0.12 eV/Å. Atoms tagged 0 stayed where the potentials put them, and those tagged 2 moved as one body. The undoped stacks' and crystalline oxides' values were calculated beforehand in the DFT code, with the same PAW files. A threshold shift is the vacuum step of a blank, which is the same stack with a layer of HfO₂, less this stack's.", "check_against_measurements": "This method missed its check: for six elements, differences between mean shifts were 0.32 V off, where 0.25 was allowed and predicting no change gives 0.44. That supports a large change's direction, and not its size. The other quantities are unchecked. No measured shift was compared for W. Measured with Y alone, in other stacks: −0.14 V for 0.1 nm of its oxide, and −0.22 V for 0.7 nm (Zheng et al., IEEE Transactions on Electron Devices, 2022).", "limits": "There is no silicon channel, gate metal or fixed charge, and the layer was put at the interface by hand. The potentials have no explicit long-range electrostatics. PET-MAD's energies favour large dipoles more than r²SCAN's do, so it probably exaggerates differences between layers. The slab's free faces can set its gap. The melt's height is fixed by an assumed volume for each oxide, which the added thickness mostly repeats.", "note": "This is one small glass. Its step scatters from glass to glass by 0.6 to 1.2 V, depending on the layer, so only the mean of many is a prediction. A state's shares are as the DFT code divides it among the atoms, and another division would give other shares.", "zero_of_the_shifts": "The blank only adds HfO₂ to HfO₂, which should shift nothing, yet its vacuum step lies 0.26 ± 0.05 V from that of the stack with no layer, for an unknown cause. So the zero of these shifts is unsure by about that much, and those from the blank were mostly more negative than the measured ones. This layer's mean shift is negative from the blank and positive from the stack with no layer, so the calculation doesn't show which way it moves a threshold.", "threshold_shift_of_all_cells_V": {"mean": -0.235, "standard_error": 0.076, "cells": 127, "mean_from_the_stack_with_no_layer": 0.027}, "r2SCAN": {"vacuum_step_hafnia_less_silica_eV": -2.629, "slab_gap_eV": 2.434, "highest_filled_state_shares": {"O": 0.95, "Si": 0.03, "Hf": 0.0, "W": 0.0, "Y": 0.02}, "lowest_empty_state_shares": {"O": 0.39, "Si": 0.0, "Hf": 0.02, "W": 0.58, "Y": 0.0}, "threshold_shift_V": 0.723, "largest_force_left_eV_per_angstrom": 0.188, "dopants": {"W": {"effective_coordination_number": 4.15, "oxygen_bond_angstrom": 1.814, "share_of_its_oxygens_on_Si": 0.09, "share_of_its_oxygens_on_Hf": 0.52}, "Y": {"effective_coordination_number": 4.47, "oxygen_bond_angstrom": 2.204, "share_of_its_oxygens_on_Si": 0.56, "share_of_its_oxygens_on_Hf": 0.22}}, "Si_O_Si_bridges": 44, "oxygens_on_one_Si": 8, "O_O_bonds": 0}, "structure_from_the_learned_potentials": {"cell_angstrom": [10.5, 10.5, 31.0], "elements": "O O O O O Si O Si O O O O Si O Si O Si O Si O O O O Si O Si Si Si O Si O O O Si O Si Si O Si Si O O Si O O Si O Si O O O O O O O Si Si O O O O Si O O O O O O Si O O Si O Hf O O O O Hf Hf O O Hf O O Hf O O Hf O Hf O O O O O Hf O Hf O O O O O O O Hf O O O Hf Hf Hf O O Hf O Hf Hf O O O Hf Hf Hf O O O O O O Hf Hf Hf O O Hf O O O O O O Hf W O Y O O O O O O O O O O Y O O W O O O O O W O W W O W O", "tags": "00010111010101100110000000010110111000000010110111001100010111111011110112222121121122112121222212112222122121122112121222111122211211121111121211111111111111111111111111111", "positions_angstrom": [[1.98, 3.914, 8.233], [7.871, 2.614, 8.35], [5.545, 5.747, 6.854], [4.589, 7.812, 10.512], [4.013, 0.08, 6.274], [9.634, 10.438, 11.729], [3.473, 5.367, 10.2], [10.163, 2.478, 14.951], [9.98, 6.447, 5.473], [3.225, 1.666, 12.904], [4.756, 4.007, 8.622], [6.897, 1.927, 12.887], [0.583, 4.335, 8.962], [6.701, 9.275, 10.428], [3.341, 8.205, 11.523], [0.914, 9.46, 9.212], [7.845, 2.907, 6.735], [1.963, 1.593, 10.618], [2.034, 0.102, 9.872], [8.814, 4.104, 6.214], [8.344, 1.584, 5.9], [6.611, 7.559, 8.532], [1.002, 4.284, 5.819], [5.262, 9.753, 6.89], [1.362, 9.98, 6.698], [8.335, 0.04, 6.422], [10.143, 5.045, 6.313], [7.326, 0.478, 13.502], [5.351, 8.254, 6.267], [6.38, 5.672, 12.12], [8.982, 8.966, 11.5], [2.798, 0.661, 8.526], [8.913, 0.438, 13.14], [7.424, 8.651, 11.73], [0.097, 3.895, 15.737], [9.176, 7.733, 6.111], [5.084, 4.227, 7.053], [10.095, 8.07, 7.408], [2.203, 3.553, 6.644], [0.196, 9.522, 7.763], [6.27, 3.27, 6.485], [4.989, 9.603, 8.478], [2.892, 2.535, 11.624], [9.394, 0.018, 7.677], [9.195, 0.882, 10.414], [4.691, 4.324, 10.157], [2.123, 1.965, 6.34], [2.176, 5.399, 11.129], [6.76, 9.546, 12.948], [6.063, 5.001, 10.67], [6.756, 10.362, 6.762], [8.835, 9.25, 5.493], [2.282, 6.929, 11.718], [3.564, 8.634, 13.095], [10.26, 2.956, 9.135], [2.582, 0.539, 6.927], [6.294, 7.138, 6.984], [2.877, 9.604, 10.83], [7.734, 7.048, 6.303], [7.028, 3.739, 17.102], [8.399, 3.171, 11.058], [7.965, 3.153, 12.64], [7.318, 4.6, 12.916], [2.198, 4.015, 12.028], [0.674, 10.34, 12.07], [10.331, 5.324, 7.915], [4.3, 2.961, 10.919], [0.806, 5.229, 10.279], [8.872, 2.347, 9.719], [0.924, 1.591, 14.659], [3.7, 4.014, 6.236], [5.658, 8.522, 9.488], [6.766, 2.19, 19.764], [1.77, 7.358, 24.0], [5.267, 0.675, 25.527], [0.019, 0.988, 23.701], [5.266, 3.482, 25.465], [1.727, 7.59, 21.777], [8.77, 2.108, 23.995], [5.211, 1.088, 19.493], [6.891, 0.449, 15.066], [1.767, 0.675, 25.522], [3.529, 3.396, 21.467], [0.299, 2.532, 19.744], [5.271, 8.735, 25.473], [5.271, 7.359, 24.004], [4.914, 10.167, 17.998], [1.578, 10.149, 21.362], [3.52, 10.024, 25.099], [3.621, 7.15, 20.155], [0.021, 10.026, 25.097], [3.784, 0.871, 15.532], [3.519, 0.989, 23.707], [8.77, 5.923, 25.525], [5.265, 5.921, 25.527], [7.024, 8.767, 23.522], [1.598, 1.088, 19.885], [0.019, 6.241, 23.705], [6.127, 9.77, 16.405], [5.302, 7.708, 21.922], [1.768, 5.922, 25.52], [3.519, 6.242, 23.705], [1.766, 3.482, 25.46], [7.019, 6.243, 23.712], [2.138, 4.763, 20.958], [3.513, 3.512, 23.51], [0.017, 4.771, 25.089], [3.47, 1.949, 20.021], [0.019, 8.762, 23.519], [8.776, 7.579, 21.856], [8.753, 6.614, 19.864], [3.515, 4.772, 25.091], [5.268, 2.108, 23.998], [8.8, 2.797, 21.82], [10.265, 5.366, 20.391], [7.021, 10.025, 25.103], [5.277, 2.258, 21.924], [1.768, 2.107, 23.991], [7.053, 9.102, 21.466], [1.773, 8.733, 25.468], [8.768, 3.484, 25.464], [0.014, 3.513, 23.506], [10.388, 8.992, 21.432], [1.625, 6.411, 19.886], [0.124, 3.617, 21.319], [8.743, 10.108, 21.273], [7.017, 3.516, 23.512], [7.02, 0.993, 23.713], [8.771, 8.734, 25.477], [5.638, 5.852, 18.393], [5.054, 4.664, 21.158], [7.018, 4.773, 25.096], [6.935, 3.404, 21.312], [3.431, 8.814, 21.298], [0.014, 7.816, 19.756], [8.774, 0.676, 25.524], [5.552, 6.374, 20.292], [1.726, 2.314, 21.873], [7.603, 0.017, 17.831], [4.458, 8.501, 16.222], [7.427, 5.254, 20.584], [3.528, 8.766, 23.517], [7.027, 7.852, 19.914], [8.771, 7.361, 24.005], [3.166, 8.978, 17.574], [2.693, 3.702, 16.103], [4.16, 6.932, 14.476], [2.441, 7.432, 18.008], [2.323, 6.086, 15.306], [7.277, 8.211, 16.196], [8.082, 5.799, 15.454], [4.712, 2.34, 17.726], [0.024, 6.514, 16.41], [5.28, 10.063, 20.88], [1.521, 5.102, 18.154], [7.197, 7.074, 11.945], [9.437, 1.625, 16.265], [2.156, 0.092, 13.631], [2.076, 1.456, 17.81], [2.861, 9.706, 19.331], [8.924, 7.348, 15.785], [9.158, 2.984, 13.786], [5.014, 5.947, 12.89], [1.973, 9.618, 16.524], [8.279, 6.333, 17.93], [9.356, 7.88, 14.238], [6.762, 5.41, 16.977], [5.494, 5.707, 15.758], [3.297, 2.108, 16.695], [9.329, 0.206, 17.412], [9.666, 9.172, 16.636], [1.278, 5.145, 16.382], [10.37, 0.147, 18.845]]}, "structure_after_r2SCAN": {"cell_angstrom": [10.5, 10.5, 31.0], "elements": "O O O O O Si O Si O O O O Si O Si O Si O Si O O O O Si O Si Si Si O Si O O O Si O Si Si O Si Si O O Si O O Si O Si O O O O O O O Si Si O O O O Si O O O O O O Si O O Si O Hf O O O O Hf Hf O O Hf O O Hf O O Hf O Hf O O O O O Hf O Hf O O O O O O O Hf O O O Hf Hf Hf O O Hf O Hf Hf O O O Hf Hf Hf O O O O O O Hf Hf Hf O O Hf O O O O O O Hf W O Y O O O O O O O O O O Y O O W O O O O O W O W W O W O", "tags": "00010111010101100110000000010110111000000010110111001100010111111011110112222121121122112121222212112222122121122112121222111122211211121111121211111111111111111111111111111", "positions_angstrom": [[1.98, 3.914, 8.233], [7.871, 2.614, 8.35], [5.545, 5.747, 6.854], [4.59, 7.874, 10.509], [4.013, 0.08, 6.274], [9.546, 10.532, 11.803], [3.445, 5.4, 10.184], [10.021, 2.549, 14.83], [9.98, 6.447, 5.473], [3.162, 1.715, 12.92], [4.756, 4.007, 8.622], [6.864, 2.034, 12.702], [0.583, 4.335, 8.962], [6.74, 9.325, 10.355], [3.355, 8.25, 11.511], [0.914, 9.46, 9.212], [7.845, 2.907, 6.735], [1.932, 1.594, 10.618], [2.017, 0.119, 9.843], [8.814, 4.104, 6.214], [8.344, 1.584, 5.9], [6.611, 7.559, 8.532], [1.002, 4.284, 5.819], [5.262, 9.753, 6.89], [1.362, 9.98, 6.698], [8.335, 0.04, 6.422], [10.143, 5.045, 6.313], [7.162, 0.59, 13.399], [5.351, 8.254, 6.267], [6.338, 5.758, 12.109], [8.963, 9.041, 11.543], [2.798, 0.661, 8.526], [8.782, 0.473, 13.221], [7.397, 8.717, 11.693], [-0.349, 3.947, 15.707], [9.176, 7.733, 6.111], [5.084, 4.227, 7.053], [10.095, 8.07, 7.408], [2.203, 3.553, 6.644], [0.196, 9.522, 7.763], [6.27, 3.27, 6.485], [4.989, 9.603, 8.478], [2.857, 2.551, 11.613], [9.394, 0.018, 7.677], [9.131, 0.973, 10.493], [4.661, 4.345, 10.146], [2.123, 1.965, 6.34], [2.166, 5.409, 11.127], [6.647, 9.648, 12.83], [6.0, 5.05, 10.684], [6.756, 10.362, 6.762], [8.835, 9.25, 5.493], [2.348, 6.913, 11.823], [3.543, 8.721, 13.077], [10.26, 2.956, 9.135], [2.582, 0.539, 6.927], [6.294, 7.138, 6.984], [2.792, 9.622, 10.863], [7.734, 7.048, 6.303], [6.378, 3.84, 17.208], [8.356, 3.334, 10.934], [7.932, 3.261, 12.496], [7.302, 4.689, 12.878], [2.184, 4.038, 12.033], [0.573, 10.466, 12.199], [10.331, 5.324, 7.915], [4.26, 2.984, 10.914], [0.806, 5.254, 10.275], [8.848, 2.397, 9.695], [0.976, 1.855, 14.762], [3.7, 4.014, 6.236], [5.682, 8.541, 9.467], [5.936, 2.347, 19.538], [0.947, 7.676, 23.716], [4.444, 0.993, 25.243], [-0.804, 1.306, 23.417], [4.444, 3.8, 25.181], [0.916, 7.88, 21.506], [7.948, 2.426, 23.711], [4.377, 1.296, 19.162], [6.532, 0.639, 14.889], [0.944, 0.993, 25.238], [2.705, 3.681, 21.178], [-0.503, 2.764, 19.433], [4.448, 9.053, 25.189], [4.448, 7.677, 23.72], [4.388, 10.252, 17.779], [0.815, 10.409, 21.012], [2.698, 10.342, 24.815], [2.828, 7.464, 19.875], [-0.802, 10.344, 24.813], [3.504, 0.855, 15.455], [2.696, 1.307, 23.423], [7.947, 6.24, 25.241], [4.442, 6.239, 25.243], [6.201, 9.085, 23.238], [0.848, 1.367, 19.544], [-0.804, 6.559, 23.421], [5.423, 10.0, 16.054], [4.506, 7.983, 21.653], [0.945, 6.24, 25.236], [2.696, 6.56, 23.421], [0.943, 3.8, 25.176], [6.196, 6.561, 23.428], [1.284, 5.063, 20.794], [2.69, 3.83, 23.226], [-0.806, 5.089, 24.805], [2.677, 2.251, 19.73], [-0.804, 9.08, 23.235], [7.974, 7.869, 21.585], [7.948, 6.872, 19.634], [2.693, 5.09, 24.807], [4.445, 2.425, 23.714], [7.978, 3.066, 21.542], [9.466, 5.584, 20.026], [6.198, 10.343, 24.819], [4.44, 2.565, 21.68], [0.945, 2.425, 23.707], [6.244, 9.39, 21.178], [0.95, 9.051, 25.184], [7.945, 3.801, 25.18], [-0.808, 3.831, 23.222], [9.598, 9.286, 21.132], [0.823, 6.678, 19.659], [-0.691, 3.855, 21.006], [7.942, 10.38, 20.974], [6.195, 3.834, 23.228], [6.197, 1.311, 23.429], [7.948, 9.052, 25.193], [4.865, 6.121, 18.142], [4.232, 4.918, 20.812], [6.195, 5.09, 24.812], [6.104, 3.649, 21.016], [2.656, 9.131, 21.002], [-0.797, 8.062, 19.502], [7.951, 0.994, 25.24], [4.744, 6.654, 20.02], [0.909, 2.582, 21.587], [7.023, 0.158, 17.473], [3.797, 8.552, 16.022], [6.622, 5.52, 20.352], [2.705, 9.083, 23.233], [6.226, 8.123, 19.651], [7.948, 7.679, 23.721], [2.511, 9.193, 17.274], [2.226, 3.976, 15.866], [3.659, 6.838, 14.276], [1.587, 7.786, 17.762], [1.656, 6.36, 15.146], [6.596, 8.401, 15.799], [7.332, 5.821, 15.35], [3.873, 2.472, 17.45], [-0.7, 6.51, 16.353], [4.454, 10.344, 20.668], [1.122, 5.321, 18.008], [7.154, 7.144, 11.871], [9.135, 1.573, 15.889], [2.145, 0.075, 13.609], [1.346, 1.723, 17.48], [2.236, 10.066, 18.992], [8.188, 7.38, 15.647], [9.219, 3.017, 13.517], [4.991, 6.066, 12.9], [1.401, 9.87, 16.138], [7.484, 6.602, 17.702], [8.791, 7.732, 14.108], [6.036, 5.463, 16.844], [4.767, 5.492, 15.61], [2.553, 2.234, 16.274], [8.748, 0.24, 17.086], [9.057, 9.134, 16.445], [0.725, 5.348, 16.259], [9.703, 0.272, 18.583]]}, "run_times": ["melt and quench of 2 cells with the learned potential PET-MAD, 64 runs (173 atoms): 2,105 to 6,368 s each on 4 vCPUs (AMD EPYC, Intel Xeon).", "r²SCAN relaxation, 128 runs (173 atoms): 142 to 796 s each on 16 vCPUs (AMD EPYC, Intel Xeon).", "HSE06 single point, 4 runs (173 atoms): 520 to 941 s each on 16 vCPUs (AMD EPYC, Intel Xeon)."]}